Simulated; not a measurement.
{"formula": "RbZn4(BO3)3", "space_group": "P2/c", "property": "vacancy", "of": {"defect": "O vacancy", "site": ["O", "4g", 0.2628, 0.1057, 0.4381], "charge": 0}, "method": {"name": "r²SCAN supercell, relaxed in a fixed cell", "program": "dft", "known_error": "In 25 pure metals the vacancy's energy was 0.3 eV from the measured one on average and up to 1.1 eV off, and O's in twelve oxides 0.8 eV and up to 1.9; no alloy or metallic compound was checked, and of magnetic compounds only two oxides, whose O vacancies were 0.3 and 0.9 eV too high."}, "notes": ["It is in a supercell of 136 atoms that repeats every 12.1 Å.", "In the compound the chemical potential of O is at most its element's, and wherever it is lower, the vacancy costs less by as much.", "Only the neutral defect was calculated, though in a crystal with a gap a charged one may cost less.", "An element's sites are numbered in the order in which the structure lists them.", "The remaining notes are on the crystal's structure and ground state.", "The gap in r²SCAN is typically 20 to 30% too narrow, by our tests."], "structure": {"cell": {"a": 6.854, "b": 5, "c": 12.696, "beta": 92.46}, "sites": [["Rb", "2e", 0, 0.2289, 0.25], ["Zn", "4g", 0.209, 0.3348, 0.5609], ["Zn", "4g", 0.487, 0.1494, 0.1246], ["B", "2f", 0.5, 0.6538, 0.25], ["B", "4g", 0.1897, 0.1531, 0.9535], ["O", "2f", 0.5, 0.3773, 0.25], ["O", "4g", 0.0436, 0.2525, 0.8914], ["O", "4g", 0.2628, 0.1057, 0.4381], ["O", "4g", 0.2737, 0.2956, 0.0378], ["O", "4g", 0.4065, 0.2087, 0.669]], "relaxed_in": "r²SCAN", "starting_structure": "a measured one from the Crystallography Open Database"}, "values": {"formation_energy_with_its_atom_put_in_its_element_eV": 4.9, "the_same_with_no_atom_moved_eV": 5.83, "element_as": "O₂ molecules", "change_of_net_moment_muB": 0.0}, "ground_state": {"method": "r²SCAN", "program": "dft", "energy_above_hull_meV_per_atom": 4, "magnetic_order": "none"}, "notes_on_the_results": {"notes": ["Of the sites that DFT relaxed, the cheapest is O3.", "Relaxing moves the nearest atom, B, by 0.18 Å inwards. The distances that shorten by 0.4 Å or more, to under 3.6 Å, are 1 Zn–Zn from 3.34 to 2.59 Å, 2 B–Zn from 2.84 to 2.35 Å, 1 O–Zn from 3.49 to 3.08 Å, 2 O–Zn from 3.80 to 3.20 Å and 1 O–O from 3.81 to 3.34 Å.", "The crystal's gap in r²SCAN is 3.44 eV, and the vacancy leaves 2.0 electrons in it, about 0.3 eV above the valence band.", "A learned potential (PET-OMat) gave DFT its first guesses, and found no other low minimum by pushing the atoms around this vacancy. From the undistorted crystal, DFT reached the same energy. Also relaxed: O2, 0.11 eV higher (its largest move is Zn's 0.48 Å, its shortest new contact is B–Zn at 2.17 Å and its highest filled level lies about 0.6 eV above the valence band); O4, 0.29 eV higher (its largest move is O's 0.44 Å, its shortest new contact is B–Zn at 2.34 Å and its highest filled level lies about 0.5 eV above the valence band); O1, 0.48 eV higher (its largest move is Zn's 0.38 Å and its shortest new contact is B–Zn at 2.49 Å); O5, 0.59 eV higher."]}, "run_times": {"this_property": ["The learned potential PET-OMat, relaxations of a supercell with a vacancy (135 atoms, 5 defect positions): 6.2 min on 16 vCPUs (AMD EPYC).", "r²SCAN relaxation in a fixed cell, 11 runs (4 k-points): from 29 s (135 atoms, 5 steps) to 54 s (135 atoms, 9 steps) on 16 vCPUs, summing to 8.3 min.", "r²SCAN single point, 28 runs: from 11 s (34 atoms, 48 k-points) to 75 s (135 atoms, 4 k-points, spin-polarised) on 16 vCPUs, summing to 20 min.", "r²SCAN single point (34 atoms, 16 k-points): 16 s on 4 vCPUs (AMD EPYC).", "Together these used 9.2 vCPU-hours.", "Its runs, timed or not, include those on the perfect crystal, but not any shared ones behind its element's energy."]}}